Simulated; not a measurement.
{"formula": "MgHgSn2P4", "space_group": "I-4", "property": "lattice thermal conductivity", "of": {"temperature_K": 300}, "method": {"name": "the phonons' Boltzmann equation with three-phonon, four-phonon and isotope scattering, and wave-like tunnelling between branches, on forces from r²SCAN+rVV10", "program": "The DFT code, phono3py 4.13 and FourPhonon 1.3, with our own scripts for the force constants", "known_error": "In our test of r²SCAN near 300 K on 44 crystals that are bonded in three dimensions, it lay typically 13% above single crystals' measured values and 50% above polycrystals', and one in ten was off by a factor of 2."}, "notes": ["Mg and Hg are ordered here on sites with like surroundings, over which a real sample may mix them at random. The conductivity is the ordered model's. Scattering by disorder is left out, so the disordered alloy's may be several times lower, above all where it mixes unlike masses.", "The conductivity is a mean over directions, for the perfect lattice as it is at 0 K, whether or not that survives to this temperature.", "The force constants were fitted to the forces in 178 randomly displaced supercells, with Born charges found by perturbation theory with r²SCAN.", "The strongest bonds set the cubic forces' share, which says little of a loosely held atom.", "The carriers' medians are weighted by the heat that each mode carries, and that of the free path needn't be the product of the other two. These medians follow whichever modes still carry the heat, so more scattering can raise them.", "Branches are counted from the lowest at each wavevector.", "The phonons' mesh has 1,210 wavevectors, and a listed mode's share of the heat is that of all its equivalent wavevectors together. The modes nearest Γ also stand for the longer waves that the mesh misses, so their shares, and those of the lowest frequencies, depend on the mesh. The four-phonon rates are sampled at random, so the lifetime and share of a mode that is scattered mostly that way can be far off.", "Tunnelling between branches is in the conductivity, and is left out of the shares of the heat and of the medians.", "The grains' walls are taken to scatter every phonon. The values by axis within one grain have the bulk crystal's tunnelling.", "An element's sites are numbered in the order in which the structure lists them.", "Wavevectors q are in the reciprocal axes of the conventional cell.", "The values leave out spin–orbit coupling.", "The remaining notes are on the crystal's structure and ground state.", "Without spin–orbit coupling, a narrow gap in r²SCAN+rVV10 of a compound of Sb, Te, Hg or Tl can be too wide as well as too narrow."], "values": {"conductivity_W_per_m_K": 4.5, "conductivity_by_axis_W_per_m_K": {"a": 4.8, "b": 4.8, "c": 3.9}, "isotopically_pure_conductivity_W_per_m_K": 4.6, "conductivity_in_100_nm_grains_W_per_m_K": 2.1, "conductivity_by_axis_within_one_100_nm_grain_W_per_m_K": {"a": 2.4, "b": 2.4, "c": 1.6}, "frequency_below_which_heat_is_carried_in_100_nm_grains_cm-1": {"50%": 66, "90%": 124}, "percent_of_heat_by_the_lowest_three_branches_in_100_nm_grains": 39, "lattice_thermal_diffusivity_mm2_per_s": 3.0, "isochoric_heat_capacity_MJ_per_m3_K": 1.49, "heat_carriers": {"median_free_path_nm": 140, "median_speed_km_per_s": 1.8, "median_lifetime_ps": 50, "percent_of_heat_capacity_that_carries_half_the_heat": 0.31}, "frequency_below_which_heat_is_carried_cm-1": {"50%": 26, "90%": 103}, "percent_of_heat_by_frequency_cm-1": {"0 to 20": 34, "20 to 40": 31, "40 to 60": 4, "60 to 80": 12, "80 to 100": 7, "100 to 120": 6, "120 to 140": 3, "over 140": 3}, "percent_of_heat_by_branch": {"1": 28, "2": 27, "3": 13, "4": 4, "5": 5, "6": 6, "7 to 24": 18}, "modes_that_carry_the_most_heat": [{"branch": 2, "at": "q = (1/11, 0, 0)", "equivalent_wavevectors": 4, "frequency_cm-1": 14, "speed_km_per_s": 2.6, "lifetime_ps": 440, "percent_of_heat": 8.2}, {"branch": 1, "at": "q = (1/11, 0, 0)", "equivalent_wavevectors": 4, "frequency_cm-1": 13, "speed_km_per_s": 2.5, "lifetime_ps": 360, "percent_of_heat": 6.2}, {"branch": 1, "at": "q = (1/11, 0, 1/5)", "equivalent_wavevectors": 8, "frequency_cm-1": 15, "speed_km_per_s": 1.8, "lifetime_ps": 320, "percent_of_heat": 5.2}, {"branch": 3, "at": "q = (1/11, 0, 0)", "equivalent_wavevectors": 4, "frequency_cm-1": 22, "speed_km_per_s": 4.0, "lifetime_ps": 110, "percent_of_heat": 4.9}, {"branch": 2, "at": "q = (0, 0, 1/5)", "equivalent_wavevectors": 2, "frequency_cm-1": 16, "speed_km_per_s": 2.5, "lifetime_ps": 340, "percent_of_heat": 3.4}, {"branch": 1, "at": "q = (0, 0, 1/5)", "equivalent_wavevectors": 2, "frequency_cm-1": 16, "speed_km_per_s": 2.5, "lifetime_ps": 340, "percent_of_heat": 3.4}, {"branch": 2, "at": "q = (1/11, 0, 1/5)", "equivalent_wavevectors": 8, "frequency_cm-1": 22, "speed_km_per_s": 2.5, "lifetime_ps": 110, "percent_of_heat": 3.2}, {"branch": 1, "at": "q = (1/11, 1/11, 0)", "equivalent_wavevectors": 4, "frequency_cm-1": 13, "speed_km_per_s": 1.8, "lifetime_ps": 360, "percent_of_heat": 2.7}], "heat_capacity_weighted_anharmonic_linewidth_percent_of_frequency": 0.92, "cubic_forces_at_classical_thermal_displacements_percent_of_harmonic": 18, "four_phonon_percent_of_heat_carrying_phonons_scattering": 21, "tunnelling_percent_of_conductivity": 1}, "structure": {"cell": {"a": 5.889, "c": 11.505}, "sites": [["Mg", "2a", 0, 0, 0], ["Hg", "2c", 0, 0.5, 0.25], ["Sn", "2b", 0, 0, 0.5], ["Sn", "2d", 0, 0.5, 0.75], ["P", "8g", 0.2457, 0.2527, 0.6237]], "relaxed_in": "r²SCAN+rVV10", "starting_structure": "a calculated one from the Open Quantum Materials Database"}, "ground_state": {"method": "r²SCAN+rVV10", "program": "dft", "energy_above_hull_meV_per_atom": 43, "magnetic_order": "none"}, "notes_on_the_results": {"notes": ["The conductivity would be 30% higher without four-phonon scattering, and 1% lower in the relaxation-time approximation.", "Our own correction for the longest sound waves, which phono3py's mesh samples poorly, gives 18% of the conductivity.", "By the fitted force constants, the lowest optical mode at Γ is 51 cm⁻¹, moving the atoms mostly perpendicular to c, with 50% of its kinetic energy on Hg, 27% on Sn (27% on Sn1) and 16% on P; and the lowest mode of the waves that double the cell, at q = (1/2, 1/2, 0), is 36 cm⁻¹, moving the atoms mostly perpendicular to c, with 77% of its kinetic energy on Hg and 14% on Sn (14% on Sn2). Under 40 cm⁻¹ the fit can be off by tens of cm⁻¹, and can hide a weak instability.", "A separate calculation of its harmonic spectrum, by frozen waves, found no imaginary mode at its own wavevectors."]}, "run_times": {"this_property": ["Drawing of randomly displaced supercells: 1 s on 4 vCPUs (AMD EPYC).", "r²SCAN+rVV10 single point, 144 runs: from 7 s (40 atoms, 6 k-points) to 22 s (24 atoms, 18 k-points) on 16 vCPUs (AMD EPYC), summing to 29 min.", "r²SCAN+rVV10 single point, 38 runs (24 atoms): from 15 s to 25 s (both of those: 12 k-points) on 4 vCPUs (AMD EPYC), summing to 12 min.", "r²SCAN DFPT permittivity and Born charges with their ground state (8 atoms, 128 k-points, 9×9×9 k-mesh for the density and further k-points of its own for the field's response): 1.8 min on 16 vCPUs (Intel Xeon).", "phono3py and FourPhonon, phonon Boltzmann transport with three-phonon scattering and randomly sampled four-phonon processes, after a fit of force constants to given forces (8 atoms, 1,210 three-phonon q-points): 2.8 min on 16 vCPUs (AMD EPYC).", "Together these used 9.7 vCPU-hours."]}}